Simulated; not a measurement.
{"formula": "Sc2Se2S", "space_group": "C2/m", "property": "lattice thermal conductivity", "of": {"temperature_K": 300}, "method": {"name": "the phonons' Boltzmann equation with three-phonon, four-phonon and isotope scattering, and wave-like tunnelling between branches, on forces from r²SCAN", "program": "The DFT code, phono3py 4.13 and FourPhonon 1.3, with our own scripts for the force constants", "known_error": "In our test of r²SCAN near 300 K on 44 crystals that are bonded in three dimensions, it lay typically 13% above single crystals' measured values and 50% above polycrystals', and one in ten was off by a factor of 2."}, "notes": ["Se and S are ordered here on sites with like surroundings, over which a real sample may mix them at random. The conductivity is the ordered model's. Scattering by disorder is left out, so the disordered alloy's may be several times lower, above all where it mixes unlike masses.", "The conductivity is a mean over directions, for the perfect lattice as it is at 0 K, whether or not that survives to this temperature.", "The force constants were fitted to the forces in 142 randomly displaced supercells, with Born charges found by perturbation theory with r²SCAN.", "The strongest bonds set the cubic forces' share, which says little of a loosely held atom.", "The carriers' medians are weighted by the heat that each mode carries, and that of the free path needn't be the product of the other two. These medians follow whichever modes still carry the heat, so more scattering can raise them.", "Branches are counted from the lowest at each wavevector.", "The phonons' mesh has 990 wavevectors, and a listed mode's share of the heat is that of all its equivalent wavevectors together. The modes nearest Γ also stand for the longer waves that the mesh misses, so their shares, and those of the lowest frequencies, depend on the mesh.", "Tunnelling between branches is in the conductivity, and is left out of the shares of the heat and of the medians.", "The grains' walls are taken to scatter every phonon. The values by axis within one grain have the bulk crystal's tunnelling.", "An element's sites are numbered in the order in which the structure lists them.", "Wavevectors q are in the reciprocal axes of the conventional cell."], "structure": {"cell": {"a": 6.524, "b": 11.458, "c": 6.487, "beta": 107.19}, "sites": [["Sc", "2a", 0, 0, 0], ["Sc", "2d", 0, 0.5, 0.5], ["Sc", "4g", 0, 0.3376, 0], ["Se", "8j", 0.2422, 0.164, 0.252], ["S", "4i", 0.2746, 0, 0.7685]], "relaxed_in": "r²SCAN", "starting_structure": "a calculated one, made by putting other elements into a structure from the Materials Project or the Crystallography Open Database and relaxing it with the learned potential PET-OMat"}, "values": {"conductivity_W_per_m_K": 4.3, "conductivity_by_axis_W_per_m_K": {"a": 4.5, "b": 4.4, "c": 3.9}, "isotopically_pure_conductivity_W_per_m_K": 4.3, "conductivity_in_100_nm_grains_W_per_m_K": 2.9, "conductivity_by_axis_within_one_100_nm_grain_W_per_m_K": {"a": 3.0, "b": 3.1, "c": 2.5}, "frequency_below_which_heat_is_carried_in_100_nm_grains_cm-1": {"50%": 68, "90%": 177}, "percent_of_heat_by_the_lowest_three_branches_in_100_nm_grains": 70, "lattice_thermal_diffusivity_mm2_per_s": 2.6, "isochoric_heat_capacity_MJ_per_m3_K": 1.66, "heat_carriers": {"median_free_path_nm": 33, "median_speed_km_per_s": 2.6, "median_lifetime_ps": 12, "percent_of_heat_capacity_that_carries_half_the_heat": 1.3}, "frequency_below_which_heat_is_carried_cm-1": {"50%": 56, "90%": 146}, "percent_of_heat_by_frequency_cm-1": {"0 to 25": 15, "25 to 50": 29, "50 to 75": 27, "75 to 100": 11, "100 to 125": 5, "125 to 150": 4, "150 to 175": 3, "175 to 200": 1, "200 to 225": 1, "over 225": 4}, "percent_of_heat_by_branch": {"1": 28, "2": 25, "3": 26, "4": 3, "5": 2, "6": 3, "7 to 30": 14}, "modes_that_carry_the_most_heat": [{"branch": 3, "at": "q = (0, 0, 1/11)", "equivalent_wavevectors": 2, "frequency_cm-1": 24, "speed_km_per_s": 4.9, "lifetime_ps": 95, "percent_of_heat": 3.0}, {"branch": 2, "at": "q = (1/9, 0, −1/11)", "equivalent_wavevectors": 2, "frequency_cm-1": 19, "speed_km_per_s": 2.9, "lifetime_ps": 190, "percent_of_heat": 2.7}, {"branch": 1, "at": "q = (1/9, 0, −1/11)", "equivalent_wavevectors": 2, "frequency_cm-1": 19, "speed_km_per_s": 2.9, "lifetime_ps": 150, "percent_of_heat": 2.0}, {"branch": 3, "at": "q = (1/9, 0, 0)", "equivalent_wavevectors": 2, "frequency_cm-1": 30, "speed_km_per_s": 5.0, "lifetime_ps": 49, "percent_of_heat": 2.0}, {"branch": 3, "at": "q = (0, 1/5, 0)", "equivalent_wavevectors": 2, "frequency_cm-1": 31, "speed_km_per_s": 5.2, "lifetime_ps": 36, "percent_of_heat": 1.7}, {"branch": 1, "at": "q = (0, 1/5, 1/11)", "equivalent_wavevectors": 4, "frequency_cm-1": 23, "speed_km_per_s": 3.0, "lifetime_ps": 57, "percent_of_heat": 1.4}, {"branch": 3, "at": "q = (1/9, 1/5, −1/11)", "equivalent_wavevectors": 4, "frequency_cm-1": 43, "speed_km_per_s": 4.7, "lifetime_ps": 22, "percent_of_heat": 1.4}, {"branch": 2, "at": "q = (0, 1/5, 1/11)", "equivalent_wavevectors": 4, "frequency_cm-1": 24, "speed_km_per_s": 3.1, "lifetime_ps": 40, "percent_of_heat": 1.1}], "heat_capacity_weighted_anharmonic_linewidth_percent_of_frequency": 1.5, "cubic_forces_at_classical_thermal_displacements_percent_of_harmonic": 17, "four_phonon_percent_of_heat_carrying_phonons_scattering": 5, "tunnelling_percent_of_conductivity": 5}, "ground_state": {"method": "r²SCAN", "program": "dft", "energy_above_hull_meV_per_atom": 8, "magnetic_order": "none"}, "notes_on_the_results": {"notes": ["The conductivity would be 5% higher without four-phonon scattering, and unchanged in the relaxation-time approximation.", "Our own correction for the longest sound waves, which phono3py's mesh samples poorly, gives 10% of the conductivity.", "Tunnelling isn't calculated again for the mean values without four-phonon scattering, with one isotope of each element and in grains, but is held at 0.21 W/(m K).", "By the fitted force constants, the lowest optical mode at Γ is 102 cm⁻¹, with 49% of its kinetic energy on Sc (29% on Sc1 and 18% on Sc3) and 45% on Se; and the lowest mode of the waves that double the cell, at q = (0, 0, 1/2), is 55 cm⁻¹, moving the atoms mostly along a, with 64% of its kinetic energy on Se and 28% on Sc (22% on Sc3).", "A separate calculation of its harmonic spectrum, by frozen waves, found no imaginary mode at its own wavevectors.", "The remaining notes are on the crystal's structure and ground state.", "At its size, the gap in r²SCAN is typically 20 to 40% too narrow, by our tests, and can be under half the real one."]}, "run_times": {"this_property": ["Drawing of randomly displaced supercells: 2 s on 4 vCPUs (Intel Xeon).", "r²SCAN single point, 108 runs: from 10 s (40 atoms, 2×2×2 k-mesh) to 27 s (50 atoms, 12 k-points) on 16 vCPUs (AMD EPYC), summing to 29 min.", "r²SCAN single point, 38 runs: from 18 s (30 atoms, 9 k-points) to 57 s (30 atoms, 12 k-points) on 4 vCPUs, summing to 20 min.", "r²SCAN DFPT permittivity and Born charges with their ground state (10 atoms, 80 k-points, further k-points of its own for the field's response): 56 s on 16 vCPUs (AMD EPYC).", "phono3py and FourPhonon, phonon Boltzmann transport with three-phonon scattering and randomly sampled four-phonon processes, after a fit of force constants to given forces (10 atoms, 990 three-phonon q-points): 7.5 min on 16 vCPUs (AMD EPYC).", "Together these used 11 vCPU-hours."]}}